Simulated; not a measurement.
{"molecule": "Ni(MeCp)2", "what": "How bis(methylcyclopentadienyl)nickel ionises, takes up an electron and breaks into ions, in the gas", "formula": "C12H14Ni", "ligands": {"MeCp": "methylcyclopentadienyl"}, "about": "Each species is calculated as one molecule in vacuum, in its lowest form found. Molecules are chosen to fill series, and some have never been made.", "series": ["The ions of M(MeCp)2, in the gas", "The ions of Ni(MeCp)X, in the gas", "The ions of NiX2, in the gas", "The ions of Ni(MeCp)₂₋ₙ(allyl)ₙ, in the gas", "The ions of Ni(MeCp)₂₋ₙHₙ, in the gas", "The ions of Ni(MeCp)₂₋ₙFₙ, in the gas", "The ions of Ni(MeCp)₂₋ₙ(OH)ₙ, in the gas", "Ions by the loss of MeCp from M(MeCp)2, in the gas", "Ions by the loss of MeCp from Ni(MeCp)X, in the gas", "Ions by the loss of X from Ni(MeCp)X, in the gas", "Ions by the loss of X from NiX2, in the gas"], "method": {"program": "PySCF 2.15.1, with density fitting. Our own code converges most of its orbitals, by direct minimisation, moves the atoms, and does some of its sums in a faster order.", "structures": "Relaxed in ωB97X-D3(BJ) and def2-TZVP (def2-SVP on C and H past 12 atoms), with core potentials beyond Kr, and with diffuse s and p functions for an anion. Differences of its forces gave the harmonic vibrations. Hirshfeld's charges and spins rest on spherical, spin-restricted Hartree–Fock atoms in their ground configurations, with fractional fillings.", "search": "A neutral's shapes, conformers and spins were searched with the learned potential OrbMol-v2, and then with DFT. Each ion was relaxed in its likely spins, first in def2-SVP, from the neutral's structure, from forms that the potential proposed and, with up to 8 atoms, from stretched and bent ones. It's the lowest form that any start reached, even if its bonds changed. Other isomers weren't searched for, and may lie lower.", "energies": "Differences of single points on those structures, with all electrons and scalar relativity (X2C), in x2c-TZVPPall with diffuse s, p and d functions (on H, x2c-TZVPall with a diffuse s). Each electronic state is the lowest found in ωB97X-D3(BJ), and the other methods start from it. Open shells are unrestricted, and so is a singlet where that was found to lower it. The main method is ωB97M-V, whose VV10 term is added after convergence, and B2GP-PLYP is a double hybrid. Each species has the spin that is lowest in ωB97M-V, unless all three other functionals put another lower. PBE0, and r²SCAN more so, tend to spread a hole or an extra electron too widely, which makes such ions too stable. An anion counts only if it holds its electron, in ωB97M-V and at its own structure, since the energy of one that doesn't depends on the basis.", "shared_terms": "Every method's value includes the same spin–orbit shift, from two-component X2C with Boettger's screening, in a split-valence basis, with 30% exact and 70% non-collinear Slater exchange, whose spin part is scaled where a transition metal's spin would otherwise change. In tests that scaling itself lowered a state by up to 0.14 eV (2% of an ionisation energy), and which states had it isn't recorded. The shift can also miss much of a degenerate level's lowering, which matters most in small radicals of heavy metals. Adiabatic values and thresholds are for 0 K, with the same unscaled zero-point energies. Vertical ones have none. An affinity is positive where the anion lies below the neutral.", "neutrals_whose_search_was_refined_in_PBE0-D3(BJ)_in_dft": ["Ni(MeCp)2", "Ni(MeCp)", "MeCp"]}, "checks_against_measurements": ["On 24 measured vertical ionisation energies of transition metals' compounds (d⁰ and d¹⁰ halides and oxides, metallocenes and two carbonyls), ωB97M-V is off by a mean of 0.22 eV (2.3%), which passes the limit of 5% that was set beforehand, as do its trends. Its mean signed error is -0.7%, and its largest is 0.64 eV. Its differences between related molecules are 32% off, and 27 of the 30 that are clearly not zero have the right sign. The other methods' mean errors are PBE0-D3(BJ) 3.5% on 24, r²SCAN-D4 4.2% on 24, B2GP-PLYP-D3(BJ) 4.2% on 24, CCSD(T) 1.6% on 16.", "On 23 measured adiabatic ionisation energies of transition metals' compounds (small oxides, carbonyls, Cp compounds and three monofluorides), ωB97M-V is off by a mean of 0.22 eV (2.9%), which passes the limit of 5% that was set beforehand, as do its trends. Its mean signed error is -1.8%, and its largest is 0.68 eV. Its differences between related molecules are 16% off, and 37 of the 38 that are clearly not zero have the right sign. The other methods' mean errors are PBE0-D3(BJ) 2.4% on 23, r²SCAN-D4 2.7% on 23, B2GP-PLYP-D3(BJ) 7.1% on 23, CCSD(T) 1.7% on 14.", "On 36 measured adiabatic electron affinities of transition metals' compounds (mostly oxides and carbonyls, with only two halides), ωB97M-V is off by a mean of 0.20 eV (9.8%), which passes the limit of 12% that was set beforehand, as do its trends. It had no case like this one, so this counts as unchecked.", "On 14 measured vertical detachment energies (two thirds of them of metal halides' closed-shell anions), ωB97M-V is off by a mean of 0.13 eV (2.7%), but that is too few to judge. It gave no value for 1 more. Its mean signed error is -2.0%, and its largest is 0.22 eV. Its differences between related molecules are 17% off, and 5 of the 5 that are clearly not zero have the right sign. The other methods' mean errors are PBE0-D3(BJ) 11.1% on 14, r²SCAN-D4 15.0% on 14, B2GP-PLYP-D3(BJ) 5.4% on 14, CCSD(T) 1.2% on 14.", "On 16 measured thresholds of dissociative ionisation (of halomethanes, three hydrides and three carbonyls), ωB97M-V is off by a mean of 0.25 eV (2.1%), which passes the limit of 3% that was set beforehand, as do its trends. It had no case like this one, so this counts as unchecked.", "Vertical affinities and the other thresholds have no check of their own."], "check_of_the_search": "120 of these molecules, of up to 25 atoms, were drawn at random and calculated again from other starts, with twice the search. Of 63 main-group ones, 59 kept their ionisation energies and adiabatic affinity within 0.05 eV (about 0.5% of an ionisation energy), and in 1 a value changed by over 0.2 eV or only one search found the ion. Of 57 with a transition metal, 54 kept their ionisation energies and adiabatic affinity within 0.05 eV (about 0.5% of an ionisation energy), and in none a value changed by over 0.2 eV or only one search found the ion.", "check_in_a_second_code": "Psi4 1.11 repeated ωB97M-V's single points for 56 small molecules drawn at random, from its own first guess and with no search for the electronic state. Of 99 adiabatic ionisation energies and affinities, 88 agree within 0.02 eV (about 0.2% of an ionisation energy, or 1% of an affinity), and 9 differ by over 0.1 eV. In 8 of those Psi4's total energies are the higher, as they would be if it stopped in a higher state. The median difference is 0.3 meV. ", "doubts": ["Some of these results are doubtful; see the notes after them."], "ionisation": {"vertical_ionisation_energy": {"eV": {"ωB97M-V": 6.63, "PBE0-D3(BJ)": 6.47, "r²SCAN-D4": 6.13, "B2GP-PLYP-D3(BJ)": 6.65}, "agreement": "They agree on its sign, and span 0.52 eV (8% of ωB97M-V's).", "of_which_eV": {"spin–orbit": 0.0}}, "adiabatic_ionisation_energy": {"eV": {"ωB97M-V": 6.29, "PBE0-D3(BJ)": 6.15, "r²SCAN-D4": 5.82, "B2GP-PLYP-D3(BJ)": 6.15}, "agreement": "They agree on its sign, and span 0.47 eV (7% of ωB97M-V's).", "of_which_eV": {"zero-point": 0.05, "spin–orbit": 0.0}}, "the_ion's_relaxation_from_the_neutral's_structure_in_ωB97M-V_eV": -0.39, "the_orbital_that_is_emptied_in_ωB97M-V": {"percent_on": {"C 2p": 72, "Ni 3d": 26}, "rms_radius_Å": 2.2, "without_that_electron_it_is_a": "doublet"}}, "attachment": {"adiabatic_electron_affinity": {"eV": {"ωB97M-V": 0.58, "PBE0-D3(BJ)": 0.51, "r²SCAN-D4": 0.43, "B2GP-PLYP-D3(BJ)": 1.15}, "agreement": "They agree on its sign, and span 0.72 eV (124% of ωB97M-V's).", "of_which_eV": {"zero-point": 0.13, "spin–orbit": 0.0}}, "anion's_vertical_detachment_energy": {"eV": {"ωB97M-V": 1.46, "PBE0-D3(BJ)": 1.29, "r²SCAN-D4": 1.22, "B2GP-PLYP-D3(BJ)": 2.06}, "agreement": "They agree on its sign, and span 0.84 eV (58% of ωB97M-V's).", "of_which_eV": {"spin–orbit": 0.0}}, "the_extra_electron's_orbital_in_the_relaxed_anion_in_ωB97M-V": {"percent_on": {"Ni 3d": 69, "C 2p": 22, "Ni 4s": 8}, "rms_radius_Å": 1.6, "without_that_electron_it_is_a": "triplet"}, "notes": ["At the neutral's structure, Ni(MeCp)2⁻ isn't bound in these calculations, so no vertical affinity is given."]}, "breaking": {"a_threshold_is": "The least energy that an electron has to bring, for two parts at rest in their lowest forms. An ion can appear later than that, since no barrier or rate of breaking is calculated, and attachment happens only at the molecule's resonances, which aren't calculated either. A negative threshold means that the step gives out energy. To break a bond into neutrals or an ion pair, an electron usually has to excite the molecule first, which can take several eV more than the energy given. Only the breaks that are listed were calculated, and another, such as one within a ligand or the loss of H2 or HX, may need less.", "breaks": [{"parts": [{"species": "Ni(MeCp)", "name": "(methylcyclopentadienyl)nickel", "spins": {"Ni(MeCp)": "doublet", "Ni(MeCp)⁺": "triplet", "Ni(MeCp)⁻": "triplet"}, "in_ωB97M-V_eV": {"adiabatic ionisation energy": 6.71, "adiabatic electron affinity": 0.61}}, {"species": "MeCp", "name": "methylcyclopentadienyl radical", "spins": {"MeCp": "doublet", "MeCp⁺": "triplet", "MeCp⁻": "singlet"}, "in_ωB97M-V_eV": {"adiabatic ionisation energy": 8.0, "adiabatic electron affinity": 1.6}}], "thresholds": [{"bond dissociation energy at 0 K": "Ni(MeCp)2 → Ni(MeCp) + MeCp", "eV": {"ωB97M-V": 3.42, "PBE0-D3(BJ)": 3.5, "r²SCAN-D4": 3.8, "B2GP-PLYP-D3(BJ)": 3.06}, "agreement": "They agree on its sign, and span 0.74 eV (22% of ωB97M-V's).", "of_which_eV": {"zero-point": -0.16, "spin–orbit": -0.03}}, {"dissociative ionisation": "e⁻ + Ni(MeCp)2 → Ni(MeCp)⁺ + MeCp + 2 e⁻", "eV": {"ωB97M-V": 10.12, "PBE0-D3(BJ)": 10.03, "r²SCAN-D4": 10.16, "B2GP-PLYP-D3(BJ)": 10.25}, "agreement": "They agree on its sign, and span 0.22 eV (2% of ωB97M-V's).", "of_which_eV": {"zero-point": -0.09, "spin–orbit": 0.0}, "dissociation_energy_of_Ni(MeCp)2⁺_into_these_in_ωB97M-V_eV": 3.83}, {"dissociative ionisation": "e⁻ + Ni(MeCp)2 → Ni(MeCp) + MeCp⁺ + 2 e⁻", "eV": {"ωB97M-V": 11.42, "PBE0-D3(BJ)": 11.4, "r²SCAN-D4": 11.64, "B2GP-PLYP-D3(BJ)": 10.94}, "agreement": "They agree on its sign, and span 0.70 eV (6% of ωB97M-V's).", "of_which_eV": {"zero-point": -0.12, "spin–orbit": -0.03}, "dissociation_energy_of_Ni(MeCp)2⁺_into_these_in_ωB97M-V_eV": 5.12}, {"dissociative attachment": "e⁻ + Ni(MeCp)2 → Ni(MeCp)⁻ + MeCp", "eV": {"ωB97M-V": 2.8, "PBE0-D3(BJ)": 2.74, "r²SCAN-D4": 2.89, "B2GP-PLYP-D3(BJ)": 2.35}, "agreement": "They agree on its sign, and span 0.54 eV (19% of ωB97M-V's).", "of_which_eV": {"zero-point": -0.21, "spin–orbit": -0.04}, "dissociation_energy_of_Ni(MeCp)2⁻_into_these_in_ωB97M-V_eV": 3.38}, {"dissociative attachment": "e⁻ + Ni(MeCp)2 → Ni(MeCp) + MeCp⁻", "eV": {"ωB97M-V": 1.81, "PBE0-D3(BJ)": 1.95, "r²SCAN-D4": 2.29, "B2GP-PLYP-D3(BJ)": 1.4}, "agreement": "They agree on its sign, and span 0.89 eV (49% of ωB97M-V's).", "of_which_eV": {"zero-point": -0.17, "spin–orbit": -0.03}, "dissociation_energy_of_Ni(MeCp)2⁻_into_these_in_ωB97M-V_eV": 2.4}, {"ion pair": "e⁻ + Ni(MeCp)2 → Ni(MeCp)⁺ + MeCp⁻ + e⁻", "eV": {"ωB97M-V": 8.52, "PBE0-D3(BJ)": 8.49, "r²SCAN-D4": 8.66, "B2GP-PLYP-D3(BJ)": 8.6}, "agreement": "They agree on its sign, and span 0.17 eV (2% of ωB97M-V's).", "of_which_eV": {"zero-point": -0.11, "spin–orbit": 0.0}}]}], "notes": ["In ωB97M-V the lowest dissociative ionisation here is e⁻ + Ni(MeCp)2 → Ni(MeCp)⁺ + MeCp + 2 e⁻, at 10.12 eV. It's the lowest in the other methods too.", "In ωB97M-V the lowest dissociative attachment here is e⁻ + Ni(MeCp)2 → Ni(MeCp) + MeCp⁻, at 1.81 eV. It's the lowest in the other methods too."]}, "structures": [{"species": "Ni(MeCp)2", "spin": "triplet", "⟨S²⟩_in_ωB97M-V": 2.01, "spins_relaxed": ["singlet", "triplet"], "electronic_energies_of_other_low_spins_over_this_one_eV": {"singlet": {"ωB97M-V": 0.45, "PBE0-D3(BJ)": 0.41, "r²SCAN-D4": 0.34, "B2GP-PLYP-D3(BJ)": 0.41, "note": "This is a mixture of spins (⟨S²⟩ is 1.01 in ωB97M-V), so the pure singlet's gap may differ much. It's probably about twice as large."}}, "in_ωB97X-D3(BJ)": {"parts": [{"part": "Ni", "count": 1, "Hirshfeld_charge_e": 0.22, "Hirshfeld_spin": 1.33}, {"part": "MeCp", "count": 2, "distances_Å": {"Ni–C": [2.184, 2.186, 2.188, 2.196, 2.197]}, "Hirshfeld_charge_e": -0.11, "Hirshfeld_spin": 0.34}], "angles_degrees": {"MeCp–Ni–MeCp": [177]}, "zero_point_energy_eV": 6.097, "atoms_Å": "Ni 0.000 0.000 0.000; C 1.988 0.142 0.899; C 1.926 -1.034 0.094; C 2.098 -2.449 0.567; C 1.684 -0.614 -1.248; C 1.600 0.808 -1.269; C 1.787 1.276 0.060; H 2.147 0.161 1.978; H 1.522 -3.148 -0.059; H 1.756 -2.564 1.607; H 3.156 -2.757 0.526; H 1.567 -1.278 -2.106; H 1.410 1.426 -2.146; H 1.766 2.317 0.383; C -1.602 -1.327 0.666; C -1.843 -0.957 -0.691; C -1.915 -1.888 -1.868; C -2.013 0.459 -0.719; C -1.881 0.957 0.610; C -1.628 -0.149 1.467; H -1.414 -2.341 1.020; H -1.272 -2.769 -1.717; H -1.590 -1.385 -2.792; H -2.945 -2.249 -2.028; H -2.200 1.055 -1.613; H -1.948 2.001 0.913; H -1.466 -0.102 2.544"}}, {"species": "Ni(MeCp)2⁺", "spin": "doublet", "⟨S²⟩_in_ωB97M-V": 0.78, "spins_relaxed": ["doublet", "quartet"], "starts_relaxed": {"by the learned potential": 28, "by DFT": 4}, "in_ωB97X-D3(BJ)": {"parts": [{"part": "Ni", "count": 1, "Hirshfeld_charge_e": 0.23, "Hirshfeld_spin": 0.68}, {"part": "MeCp", "count": 2, "distances_Å": {"Ni–C": [2.081, 2.084, 2.094, 2.121, 2.123]}, "Hirshfeld_charge_e": 0.38, "Hirshfeld_spin": 0.16}], "angles_degrees": {"MeCp–Ni–MeCp": [180]}, "zero_point_energy_eV": 6.144, "atoms_Å": "Ni 0.000 0.000 0.000; C 1.871 -0.965 0.251; C 1.646 -0.593 -1.126; C 1.664 -1.519 -2.300; C 1.552 0.841 -1.181; C 1.600 1.328 0.141; C 1.811 0.202 1.032; H 1.997 -1.985 0.616; H 1.078 -1.118 -3.139; H 1.285 -2.516 -2.035; H 2.704 -1.638 -2.645; H 1.388 1.430 -2.083; H 1.509 2.370 0.450; H 1.898 0.261 2.117; C -1.559 -1.214 0.778; C -1.675 -1.054 -0.645; C -1.729 -2.155 -1.654; C -1.881 0.352 -0.913; C -1.792 1.044 0.306; C -1.574 0.070 1.360; H -1.403 -2.159 1.298; H -1.153 -3.032 -1.326; H -1.360 -1.824 -2.635; H -2.777 -2.472 -1.782; H -2.018 0.792 -1.901; H -1.857 2.124 0.445; H -1.461 0.301 2.420"}}, {"species": "Ni(MeCp)2⁻", "spin": "doublet", "⟨S²⟩_in_ωB97M-V": 0.76, "spins_relaxed": ["doublet", "quartet"], "starts_relaxed": {"by the learned potential": 24, "by DFT": 4}, "in_ωB97X-D3(BJ)": {"parts": [{"part": "Ni", "count": 1, "Hirshfeld_charge_e": 0.14, "Hirshfeld_spin": 0.88}, {"part": "MeCp", "count": 1, "distances_Å": {"Ni–C": [2.072, 2.264, 2.357, 2.69, 2.738]}, "Hirshfeld_charge_e": -0.56, "Hirshfeld_spin": 0.06}, {"part": "MeCp", "count": 1, "distances_Å": {"Ni–C": [2.07, 2.279, 2.287, 2.666, 2.672]}, "Hirshfeld_charge_e": -0.57, "Hirshfeld_spin": 0.06}], "angles_degrees": {"MeCp–Ni–MeCp": [173]}, "zero_point_energy_eV": 5.967, "atoms_Å": "Ni 0.000 0.000 0.000; C 1.770 -0.977 -1.019; C 1.888 0.130 -1.912; C 1.669 0.082 -3.401; C 2.133 1.281 -1.141; C 2.159 0.916 0.237; C 1.985 -0.501 0.319; H 1.644 -2.022 -1.314; H 1.950 1.040 -3.870; H 0.610 -0.110 -3.653; H 2.266 -0.713 -3.883; H 2.206 2.301 -1.533; H 2.363 1.583 1.077; H 2.102 -1.117 1.213; C -2.110 -0.641 -0.574; C -1.873 0.765 -0.435; C -1.882 1.790 -1.542; C -1.797 1.030 0.971; C -2.074 -0.182 1.675; C -2.263 -1.205 0.729; H -2.246 -1.165 -1.524; H -1.494 1.361 -2.480; H -1.243 2.650 -1.288; H -2.902 2.171 -1.740; H -1.652 2.017 1.418; H -2.060 -0.303 2.761; H -2.424 -2.264 0.949"}}], "notes_on_the_results": {"doubts": ["The double hybrid lies 0.60 eV outside the other functionals' range for the anion's vertical detachment energy. Either side may be wrong, as where one determinant describes a species badly.", "In the reference determinant of B2GP-PLYP-D3(BJ), Ni(MeCp)2⁺ is a mixture of spins (⟨S²⟩ is 1.24, against 0.75 for a pure doublet), which makes B2GP-PLYP-D3(BJ) less sure.", "The methods disagree on the spin of Ni(MeCp)⁺: the singlet is lower in B2GP-PLYP-D3(BJ), by up to 0.11 eV. The relaxed Ni(MeCp)⁺ is taken as the triplet in every method.", "The singlet of Ni(MeCp)⁻ lies too close to its triplet to be sure of its spin.", "The methods disagree on the spin of MeCp⁺: the singlet is lower in ωB97M-V, by up to 0.04 eV. The relaxed MeCp⁺ is taken as the triplet in every method.", "In the reference determinant of B2GP-PLYP-D3(BJ), Ni(MeCp)2⁺ at the neutral's structure is a mixture of spins (⟨S²⟩ is 1.40, against 0.75 for a pure doublet), which makes B2GP-PLYP-D3(BJ) less sure."]}, "run_times": ["ωB97X-D3(BJ) relaxations of a neutral species, with its vibrations, and its single points in four functionals and with spin–orbit coupling, and its ions at that structure, its Hartree–Fock orbitals and its dipole in small fields, in PySCF (27 atoms): 3,468 s on 16 vCPUs (AMD EPYC).", "search over the ions' shapes, conformers and spins, with the learned potential OrbMol-v2, 3 runs (13 to 27 atoms): 54 to 263 s each on 4 vCPUs (AMD EPYC).", "ωB97X-D3(BJ) relaxations of a cation, with its vibrations, and its single points in four functionals and with spin–orbit coupling, in PySCF (27 atoms): 3,899 s on 16 vCPUs (AMD EPYC).", "ωB97X-D3(BJ) relaxations of an anion, with its vibrations, and its single points in four functionals and with spin–orbit coupling, in PySCF (27 atoms): 7,952 s on 16 vCPUs (AMD EPYC).", "ωB97X-D3(BJ) relaxations of a neutral species, with its vibrations, and its single points in four functionals and with spin–orbit coupling, and its ions at that structure, its Hartree–Fock orbitals and its dipole in small fields, in PySCF (14 atoms): 1,787 s on 8 vCPUs (AMD EPYC).", "ωB97X-D3(BJ) relaxations of a cation, with its vibrations, and its single points in four functionals and with spin–orbit coupling, in PySCF (14 atoms): 1,284 s on 8 vCPUs (Intel Xeon).", "ωB97X-D3(BJ) relaxations of an anion, with its vibrations, and its single points in four functionals and with spin–orbit coupling, in PySCF (14 atoms): 1,949 s on 8 vCPUs (AMD EPYC).", "ωB97X-D3(BJ) relaxations of a neutral species, with its vibrations, and its single points in four functionals and with spin–orbit coupling, and its ions at that structure, its Hartree–Fock orbitals and its dipole in small fields, in PySCF (13 atoms): 669 s on 4 vCPUs (AMD EPYC).", "ωB97X-D3(BJ) relaxations of a cation, with its vibrations, and its single points in four functionals and with spin–orbit coupling, in PySCF (13 atoms): 481 s on 4 vCPUs (AMD EPYC).", "ωB97X-D3(BJ) relaxations of an anion, with its vibrations, and its single points in four functionals and with spin–orbit coupling, in PySCF (13 atoms): 534 s on 4 vCPUs (AMD EPYC)."]}